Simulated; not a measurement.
{"material": "amorphous Sb₃₇Te₆₃", "family": "selector and phase-change alloys", "design": {"base": "Sb", "second": "Te", "second_percent": 63, "third": null, "third_percent": 0, "fourth": null, "fourth_percent": 0}, "nominal_atomic_percent": {"Sb": 37.0, "Te": 63.0}, "method": "A learned potential (a NEP) cooled 6 melts of about 100 atoms (starting temperature 1200 K) at 2.1 K/ps, under 0.3 GPa, and another, PET-MAD, annealed them. r²SCAN+rVV10 then relaxed each glass's atoms and volume at 0 K. The melts were cooled under a load, which was chosen to bring six trial glasses near their measured densities. So fast a quench leaves more disorder than a real glass has, and the composition may really crystallise or unmix. VASP then calculated the cells in r²SCAN+rVV10 at one k-point, without spin. A cell counts as relaxed if no force is over 0.15 eV/Å. A learned potential proposes how the ions follow a strain or a field, and directions in which it slides are pinned. That can leave one cell's modulus a fifth too high. The moduli are Voigt's averages, an upper bound. Neighbours are counted within 0.4 Å of the sum of their covalent radii but not across four-membered rings, and their means are over the atoms. The mean bond length averages each kind of bond's median. The formation energy is from the elements' crystals and molecules, whose runs had their own cutoff and k-meshes, with no correction. The electrons' responses are plain r²SCAN's. The spectrum is of independent electrons on a finer mesh, with the empty bands raised by HSE06's shift. Tauc's line is fitted where α is 100,000 to 400,000 per cm. The index is at 1550 nm, from that spectrum alone. The index leaves out the defects' absorption, below the Tauc gap or under 0.25 eV in r²SCAN. A nearly gapless cell's index can be a fifth from the others'.", "check_against_measurements": {"summary": "Against measurements on chalcogenide films and glasses, this method's mean error, and its root-mean-square error in a change, were: density 3% low and 4% (32 cases, and 1 with no value); Young's modulus 14% low and 20% (32 cases); index 7% high and 11% (18 cases); dielectric constant κ 4% high and 24% (8 cases, and 2 with no value); Tauc gap 22% low and 29% (27 cases). Over amorphous materials of all sorts, they were 1% high and 2% for 50 bond lengths, and 1% high and 13% for 53 coordination numbers. Between like materials the Tauc gap did no better than predicting no change. There were too few cases to judge dielectric constant κ. No formation energy or thermal conductivity was compared.", "properties": {"density": {"bar": "met", "least_change_taken_as_resolved": "10%"}, "Young's modulus": {"bar": "missed, with an error in a change of 20%, against a bar of 13% and 44% for predicting no change", "least_change_taken_as_resolved": "22%"}, "refractive index": {"bar": "missed, with an error in a change of 11%, against a bar of 3.5% and 22% for predicting no change", "least_change_taken_as_resolved": "13%"}, "mean bond length": {"bar": "missed, with an error in a change of 2.7% among films, against a bar of 2% and 22% for predicting no change", "least_change_taken_as_resolved": "4%"}, "mean coordination number": {"bar": "missed, with an error in a change of 13% (15% among films), against a bar of 10% and 69% for predicting no change", "least_change_taken_as_resolved": "17%"}}, "failed": {"Tauc gap, between like materials": "an error in a change of 29%, against a bar of 9% and 24% for predicting no change"}}, "remarks": ["Tauc's line is fitted to the cells' mean r²SCAN spectrum of independent electrons, raised by that much, where α is 100,000 to 400,000 cm⁻¹."], "caution": "Some of these results are doubtful; see the notes after them.", "density_g_per_cm3": {"mean": 5.899, "standard_error": 0.021, "cells": 5}, "youngs_modulus_gpa": {"mean": 21.776, "standard_error": 0.717, "cells": 5}, "refractive_index": {"mean": 5.182, "standard_error": 0.227, "cells": 3}, "tauc_gap_ev": {"mean": 0.666, "standard_error": 0.106, "cells": 3}, "mean_coordination": {"mean": 2.639, "standard_error": 0.017, "cells": 5}, "mean_bond_length_angstrom": {"mean": 2.899, "standard_error": 0.006, "cells": 5}, "formation_energy_ev_per_atom": {"mean": 0.002, "standard_error": 0.001, "cells": 5}, "reuss_lower_bound_on_youngs_modulus_gpa": 19.017, "neighbours": {"Sb": {"Sb": {"number": 0.109, "median_distance_angstrom": 2.954}, "Te": {"number": 3.212, "median_distance_angstrom": 2.903}}, "Te": {"Sb": {"number": 1.882, "median_distance_angstrom": 2.903}, "Te": {"number": 0.357, "median_distance_angstrom": 2.846}}}, "spectrum": {"note": "Near and below the gap it includes the defect states that so fast a quench leaves.", "photon_energy_ev": [0.2, 0.7, 1.2, 1.7, 2.2, 2.7, 3.2, 3.7], "epsilon_2": [0.0, 4.314, 11.94, 22.347, 26.238, 23.568, 18.824, 14.082]}, "notes_on_the_results": {"remarks": ["5 of the 6 melts showed Bragg peaks at first, and ended amorphous only when cooled again, faster.", "1 of the 6 melts ended with crystallites or stacked layers, and is left out.", "Cell 1 gave no response to a field. The electrons didn't reach self-consistency.", "Cell 2 gave no response to a field. Its gap in r²SCAN is under 0.25 eV, which is too narrow for a finite field.", "Cell 3 gave no response to a field. Its gap in r²SCAN is under 0.25 eV, which is too narrow for a finite field.", "HSE06's highest filled and lowest empty levels at Γ, which may be a defect's, lie 0.97, 0.17, 0.29 eV apart in the cells. It puts the six levels on each side of the gap 0.25 eV further apart, on average, than r²SCAN does.", "The cells' own indices are 4.887, 5.039, 5.618, and those cells' mean density is 5.900 g/cm³.", "These cells' mean spectrum absorbs at the index's wavelength (α is about 40,000 cm⁻¹), so that figure is the real part."]}, "run_times": ["melt and quench on a learned NEP in LAMMPS, and an anneal on PET-MAD-S 1.6, 6 runs (98 to 102 atoms): 1,008 to 1,273 s each on 4 vCPUs (AMD EPYC).", "r²SCAN+rVV10 relaxation in VASP, 5 runs (98 to 102 atoms): 771 to 1,426 s each on 16 vCPUs (AMD EPYC, Intel Xeon).", "a step, with no result, 3 runs: 80 to 11,159 s each on 16 vCPUs (AMD EPYC, Intel Xeon).", "r²SCAN+rVV10 elastic constants in VASP, 5 runs (98 to 102 atoms): 903 to 1,296 s each on 16 vCPUs (AMD EPYC, Intel Xeon).", "HSE06 levels in VASP, 3 runs (98 to 102 atoms): 171 to 209 s each on 16 vCPUs (AMD EPYC, Intel Xeon).", "r²SCAN optical spectrum in VASP, 3 runs (98 to 102 atoms): 391 to 893 s each on 16 vCPUs (AMD EPYC, Intel Xeon)."]}